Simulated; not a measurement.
{"formula": "La2Ni3Ga", "space_group": "P6_3/mmc", "property": "magnetic ground state among collinear orders", "method": {"name": "r²SCAN", "program": "dft", "known_error": "On metals of V to Ni other than oxides and halides in our tests, it told rightly whether a magnet has a net moment or is an antiferromagnet in 82 of 96, made strong magnets' net moments 14% too large on average, and gave moments to 13 of 22 that have no magnetic order. Its competing phases and elements may have used any of our builds. Put on one zero, their energies agreed within 0.13 meV per atom in nine of ten, but about one magnetic run in fifty ended in another state."}, "notes": ["The moments are spins alone, and a site's is that within a sphere whose radius is about 0.4 of its atom's shortest bond.", "A label such as Ni1 counts that element's sites, in the structure's order.", "Moments that are too large can reverse the polarisation's sign, as they do in iron.", "In our tests r²SCAN made most magnetic metals' net moments too large, a few by over half. A weak moment can be several times too large, and even a large one may not be real."], "caution": "Some of these results are doubtful; see the notes after them.", "structure": {"cell": {"a": 4.133, "c": 16.426}, "sites": [["La", "4e", 0, 0, 0.1194], ["Ni", "2c", "1/3", "2/3", 0.25], ["Ni", "4f", "1/3", "2/3", 0.5012], ["Ga", "2d", "1/3", "2/3", 0.75]], "relaxed_in": "r²SCAN", "starting_structure": "a calculated one from the Alexandria database"}, "values": {"magnetic_order": "ferromagnetic", "kind_of_order_is_decided_in_this_method": false, "net_moment_μB_per_formula_unit": 0.3, "magnetisation_T": 0.029, "site_moments_μB": {"La": -0.03, "Ni1": -0.04, "Ni2": 0.3}, "spin_polarisation_at_fermi_level_percent": -18, "list_of_orders": [{"order": "parallel spins", "energy_meV_per_magnetic_atom": 0}, {"order": "spins opposed in all of the Ni2–Ni2 pairs at 8.17 Å", "energy_meV_per_magnetic_atom": 1.5}, {"order": "no moments", "energy_meV_per_magnetic_atom": 3.9}]}, "ground_state": {"method": "r²SCAN", "program": "dft", "energy_above_hull_meV_per_atom": 57}, "notes_on_the_results": {"notes": ["By their coarse meshes of k-points, the list's energies can be several meV off.", "The polarisation is averaged over about 0.1 eV, and is negative since it favours the minority spin.", "The magnetic order is undecided, since the lowest states are too close to rank with confidence. One of them has opposed spins and no net moment, and the values are for another. DFT often gives a metal weak moments that the real one lacks, so this one's may not be real.", "This is the lowest state found from 11 collinear starts. The list's distances and energies, per magnetic atom, are from rougher runs with fewer k-points, on the structure relaxed from parallel spins. With the full k-points, and relaxed only where that promised a gain, the best other state lies 1.4 meV per magnetic atom higher. The atoms that count as magnetic here are 2/3 of the Ni."]}}